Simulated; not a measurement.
{"formula": "CaLa2O4", "space_group": "Pnma", "property": "band gap under pressure", "method": {"name": "r²SCAN, from cells of slightly less and more volume with the shape and atoms relaxed, at 0 K", "program": "dft", "known_error": "In our tests of r²SCAN on nine mostly stiff crystals without moments, the gap's dE/d ln V was on average 1.0 eV from the measured one and its dE/dP 7 meV per GPa, though a soft crystal's error per GPa can be many times that."}, "notes": ["The remaining notes are on the crystal's structure and ground state.", "The gap in r²SCAN is typically 20 to 30% too narrow, by our tests."], "caution": "Some of these results are doubtful; see the notes after them.", "values": {"gap_slope_with_pressure_meV_per_GPa": -31.3, "gap_slope_with_log_volume_eV": 3.01, "least_direct_gap_slope_with_log_volume_eV": null, "hydrostatic_bulk_modulus_GPa": 95.9}, "structure": {"cell": {"a": 10.267, "b": 3.614, "c": 11.965}, "sites": [["Ca", "4c", 0.2514, 0.25, 0.1394], ["La", "4c", 0.0643, 0.25, 0.8767], ["La", "4c", 0.1046, 0.25, 0.3914], ["O", "4c", 0.0587, 0.25, 0.5937], ["O", "4c", 0.2668, 0.25, 0.7946], ["O", "4c", 0.3358, 0.25, 0.504], ["O", "4c", 0.5389, 0.25, 0.302]], "relaxed_in": "r²SCAN", "starting_structure": "a guess, made by putting other elements into a known structure and scaling its cell"}, "ground_state": {"method": "r²SCAN", "program": "dft", "energy_above_hull_meV_per_atom": 131, "band_gap_eV": 3.49, "magnetic_order": "none"}, "notes_on_the_results": {"notes": ["With 2% less and more volume (steps of 0.02 in ln V), and the shape and atoms relaxed, the pressure changes by +2.05 and −1.79 GPa, which is a bulk modulus of 95.9 GPa. Each 1% of volume changes a by 0.30%, b by 0.20% and c by 0.50%.", "The r²SCAN gap changes by −57 meV when squeezed and by +63 meV when stretched, so dE/d ln V is 3.01 eV and dE/dP is −31.3 meV per GPa.", "The least direct gap changes by −29 meV when squeezed and by +38 meV when stretched. Those make no single slope. The squeezed side alone gives a dE/d ln V of 1.44 eV and the stretched side 1.91, and neither counts as a result.", "A small strain leads to a lower energy, so the structure may be unstable, and these results are for it with its symmetry kept.", "The remaining notes are on the crystal's structure and ground state.", "The crystal's relaxation moved far from the starting structure."]}, "run_times": {"this_property": ["r²SCAN relaxation in a fixed cell, 8 runs (28 atoms, 80 k-points): from 24 s (4 steps) to 56 s (6 steps) on 16 vCPUs (AMD EPYC), summing to 4.8 min.", "r²SCAN single point with band energies, 3 runs (28 atoms, 24 k-points): from 16 s to 19 s (both of those: bands at 37 k-points) on 16 vCPUs (AMD EPYC), summing to 52 s.", "Together these used 90 vCPU-minutes."]}}